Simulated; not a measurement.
{"formula": "Ni14PtGe", "space_group": "Amm2", "property": "magnetic ground state among collinear orders", "method": {"name": "r²SCAN", "program": "dft", "known_error": "On metals of V to Ni other than oxides and halides in our tests, it told rightly whether a magnet has a net moment or is an antiferromagnet in 82 of 96, made strong magnets' net moments 14% too large on average, and gave moments to 13 of 22 that have no magnetic order. Its competing phases and elements may have used any of our builds. Put on one zero, their energies agreed within 0.13 meV per atom in nine of ten, but about one magnetic run in fifty ended in another state."}, "notes": ["The moments are spins alone, and a site's is that within a sphere whose radius is about 0.4 of its atom's shortest bond.", "A label such as Ni1 counts that element's sites, in the structure's order.", "The values with spin–orbit coupling rest on a further run, with no atom moved and the spins started along c. All the others leave it out.", "Moments that are too large can reverse the polarisation's sign, as they do in iron.", "In our tests r²SCAN made most magnetic metals' net moments too large, a few by over half. A weak moment can be several times too large, and even a large one may not be real."], "caution": "Some of these results are doubtful; see the notes after them.", "structure": {"cell": {"a": 8.185, "b": 5.003, "c": 8.671}, "sites": [["Ni", "2a", 0, 0, 0], ["Ni", "2a", 0, 0, 0.4997], ["Ni", "4c", 0.2418, 0, 0.6638], ["Ni", "4c", 0.2464, 0, 0.166], ["Ni", "4d", 0, 0.2492, 0.2493], ["Ni", "4e", 0.5, 0.2491, 0.5814], ["Ni", "8f", 0.2419, 0.247, 0.4175], ["Pt", "2b", 0.5, 0, 0.8308], ["Ge", "2b", 0.5, 0, 0.331]], "relaxed_in": "r²SCAN", "starting_structure": "a calculated one from the Alexandria database"}, "values": {"magnetic_order": "ferromagnetic", "kind_of_order_is_decided_in_this_method": true, "net_moment_μB_per_formula_unit": 9.64, "magnetisation_T": 0.63, "site_moments_μB": {"Ni1": 0.82, "Ni2": 0.79, "Ni3": 0.83, "Ni4": 0.74, "Ni5": 0.82, "Ni6": 0.51, "Ni7": 0.74, "Pt": 0.19}, "spin_polarisation_at_fermi_level_percent": -71, "with_spin_orbit": {"sizes_of_spin_moments_μB": {"Ni": {"from": 0.52, "to": 0.84}, "Pt": 0.19}, "net_spin_moment_μB_per_formula_unit": 9.82}, "without_it_on_the_same_k_points": {"sizes_of_spin_moments_μB": {"Ni": {"from": 0.53, "to": 0.85}, "Pt": 0.2}, "net_spin_moment_μB_per_formula_unit": 9.88}, "list_of_orders": [{"order": "parallel spins", "energy_meV_per_magnetic_atom": 0}, {"order": "spins opposed in half of the Ni4–Ni6 pairs at 2.53 Å", "energy_meV_per_magnetic_atom": 11.8}, {"order": "no moments", "energy_meV_per_magnetic_atom": 95}]}, "ground_state": {"method": "r²SCAN", "program": "dft", "energy_above_hull_meV_per_atom": 51}, "notes_on_the_results": {"notes": ["By their coarse meshes of k-points, the list's energies can be several meV off.", "The polarisation is averaged over about 0.1 eV, and is negative since it favours the minority spin.", "This is the lowest state found from 14 collinear starts. The list's distances and energies, per Ni, are from rougher runs with fewer k-points, on the structure relaxed from parallel spins. With the two compared states relaxed and with the full k-points, the best other state lies 12.0 meV per Ni higher."]}}